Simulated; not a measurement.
{"formula": "Pa2TeO8", "space_group": "C2/m", "property": "Bader charges", "method": {"name": "r²SCAN, with Bader's analysis of the density", "program": "our DFT code", "known_error": "In our tests on over 100 crystals, our DFT code's and VASP's mean charges of an element differed by 0.01 e in the median, and by about 0.3 e at most, in perchlorates, where our DFT code's match a calculation with all the electrons."}, "notes": ["Sites are numbered by element in the order of the structure's list, and are given only where an element's atoms differ by 0.05 e or more.", "A Bader charge is not an oxidation state: in a salt it's usually smaller, and in an alloy it also counts how the atoms share the space.", "Our own script averages the atoms' charges, and gives any maximum of the density on a bond between two like atoms of a non-metal or metalloid to those atoms.", "The values leave out spin–orbit coupling.", "The remaining notes are on the crystal's structure and ground state.", "Few compounds of Pa have been made, so a missing competing phase is likelier than usual.", "Where empty 5f levels set the gap, that in r²SCAN can be far narrower than a hybrid functional's, and we haven't tested it against measurement."], "structure": {"cell": {"a": 9.177, "b": 7.05, "c": 4.637, "beta": 108.8}, "sites": [["Pa", "4i", 0.3361, 0, 0.6558], ["Te", "2a", 0, 0, 0], ["O", "4i", 0.1319, 0, 0.7634], ["O", "4i", 0.4229, 0, 0.2038], ["O", "8j", 0.1358, 0.1868, 0.2571]], "relaxed_in": "r²SCAN", "starting_structure": "a calculated one from the Alexandria database"}, "values": {"mean_charges_e": {"Pa": 3.06, "Te": 3.52, "O": -1.21}, "charges_of_unlike_sites_e": {"O1": -1.17, "O2": -1.18, "O3": -1.24}, "mean_basin_volumes_Å3": {"Pa": 15.0, "Te": 8.3, "O": 13.0}}, "ground_state": {"method": "r²SCAN", "program": "our DFT code", "energy_above_hull_meV_per_atom": 0, "magnetic_order": "none"}, "run_times": {"this_property": ["Our DFT code, r²SCAN single point with Bader charges (11 atoms, 288 k-points): 57 s on 4 vCPUs (Intel Xeon)."]}}